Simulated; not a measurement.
{"property": "core-level binding energies and their shifts (XPS)", "surface": "bare Ru(0001)", "species": "SiCl4 (silicon tetrachloride), after a reaction on the surface. It is split into Cl3Si (bonded to the surface's Ru) and Cl (bonded to the surface's Ru). Within the adsorbate 1 Si–Cl bond opened.", "structure_from": "r²SCAN+rVV10 in our DFT code relaxed it, after a search with a learned potential. That search was for the whole adsorbate and met this product on the way, so other products may lie lower, and the barrier to it wasn't calculated. In that functional it lies at -3.33 eV from the clean slab and the free adsorbate.", "series": ["Core levels of the products of the adsorption of the chlorosilanes on bare Ru(0001), changing the number of Cl", "Core levels of the products of the adsorption of the methylchlorosilanes on bare Ru(0001), changing the number of Cl", "Core levels of the products of the adsorption of the compounds SiX4 on bare Ru(0001), changing the ligands", "Core levels of the products of the adsorption of the compounds MCl4 on bare Ru(0001), changing the central atom M", "Core levels of the products of the adsorption of SiCl4 on the close-packed faces of bare metals, changing the metal", "Core levels of the products of the adsorption of SiCl4 on the metals, nitrides and oxides that meet in selective deposition, changing the surface", "Core levels of the products of the adsorption of SiCl4 on Ru(0001), changing how the surface is ended"], "slab": "The slab was cut from the bulk crystal, with 4 atomic layers. The lowest 2 are held at the bulk's places. Here its cell has 64 Ru, Si and 4 Cl in all, on 1.01 nm², which makes 0.99 of the added species per nm².", "definition": "A binding energy is the energy that takes one electron out of that atom's core shell, with the other electrons relaxed and the nuclei held, as in the main line of an X-ray photoelectron spectrum (XPS). It counts from the Fermi level. For a shift from a gas, the clean face's work function is added. A shift is this line less the other, so that a positive one is a higher binding energy. Its initial-state part is the change in the depth of the shell's Kohn–Sham level without a hole, and its final-state part is the rest, which is negative where the hole is better screened. Satellites, multiplets and vibrations are left out.", "method": "Plane-wave PAW DFT in VASP 6.6.1, in r²SCAN, RPBE and PBEsol, all on that one structure, with a cutoff of 450 eV, real-space projectors, Gaussian smearing of 0.15 eV, a shifted 3×3 mesh, and the Coulomb kernel cut off across the vacuum. The PAW files are Ru, Si_GW and Cl_GW. Each energy is the difference of two self-consistent total energies, with and without the hole (ΔSCF). The hole is spherical and has no spin, and the rest of the core is frozen. The runs have no spin. The electron goes to the Fermi level. Our own classical correction, for a charge and its mirror image with the calculated dipole, takes out the repulsion of the hole's periodic images. Charges are Bader's, from critic2, and count the hole's own. They're only a rough guide to a shift, since a hole makes its atom's basin swell, and the border between two atoms of one element moves easily. So a species' gain of Bader electrons overstates what the hole draws from the slab, most of all where its atom is bonded to the surface. A bond here is a distance within about 0.4 Å of the sum of two covalent radii.", "scale": "The calculation gives only differences, so each functional is made to match one measured line of each element, which no shift depends on: Si 2p3/2 at 107.1 eV in SiH4 gas (our estimate from the 107.3 eV that Ozaki et al., 2016 give for Si 2p, which we take for the doublet's centre); Cl 2p3/2 at 207.39 eV in HCl gas (as given by Beach, 1985); Ru 3d5/2 at 280 eV from the Fermi level in ruthenium (as given by the X-Ray Data Booklet).", "known_errors": "Our lab check was on faces of metals, clean and with atoms or small molecules. r²SCAN missed 19 measured shifts of the substrate's own top atoms by 0.07 eV on average, or 20% of their mean size (RPBE by 0.06 eV and PBEsol by 0.06 eV), and by 0.1 at most, and had the right sign in 15 of the 15 of 0.2 eV or more. It missed 34 binding energies by 0.20 eV on average, or 0.05% (RPBE by 0.26 eV and PBEsol by 0.27 eV), and by 0.7 at most. In a change of those from one species or surface to another it missed by 0.29 eV, or 23% of the changes' mean size. That met our own marks. It had no case like this one, with such a species on this sort of substrate, so these values' errors may be larger. On the molecules by which we chose the PAW files, r²SCAN's shifts differed on average from those of all-electron PySCF, whose whole core relaxes, by 0.18 eV for Si (7%; 6 molecules; 0.11 eV in the final-state part alone), 0.09 eV for Cl (3%; 7 molecules; 0.03 eV in the final-state part alone) and 0.34 eV for Ru (5%; 3 molecules; 0.07 eV in the final-state part alone). In tests on Al, Cu or Ru, a line moved by 0.02 eV on average and 0.07 at most with the holes twice as far apart, at the same coverage (6 holes, in PBEsol); by 0.01 eV on average and 0.02 at most with a finer k-mesh (6 holes, in PBEsol); by 0.04 eV on average and 0.14 at most with a cutoff of 600 eV and exact projectors (6 holes, in r²SCAN). At the top of a tall species the holes' distance moved one by 0.11 eV. No thicker slab of a metal was tested. No shift of a surface species from a free molecule was checked against measurements, and such a one also has the error of the face's vacuum level. The lines are for this coverage, and include the field of the species in the other cells. In three PBEsol tests outside metals, a quarter of the coverage moved a line by 0.14 to 0.37 eV, or 14 to 27% of the species' change to the vacuum level. A line also depends on its structure: bonds 0.02 Å shorter moved one molecule's Hf 4f by 0.22 eV.", "substrate": {"about": "Its own lines are of a hole in a supercell of 96 atoms of the bulk crystal, at the slab's calculated lattice. The scales' crystals have lattices of their own, so even a pure metal's line can differ a little from the one that sets its scale.", "binding_energy_eV": {"Ru 3d5/2": {"r²SCAN": 279.99, "RPBE": 280.0, "PBEsol": 279.99}}, "clean_face's_work_function_eV": {"r²SCAN": 5.05, "RPBE": 4.87, "PBEsol": 5.17}, "work_function_with_the_species_in_r²SCAN_eV": 5.03}, "lines": [{"line": "Si 2p3/2", "atom": "Si1", "which_is": "Si in Cl3Si, bonded to 3 Cl, and to 2 Ru of the surface", "atoms_like_it_with_itself": 1, "bond_lengths_ang": {"Cl": [2.06, 2.18, 2.18], "surface Ru": [2.29, 2.94]}, "height_over_the_clean_face's_outermost_heavy_atom_ang": 2.2, "binding_energy_eV": {"r²SCAN": 101.39, "RPBE": 101.32, "PBEsol": 101.34}, "shifts": [{"from": "free SiCl4's Si bonded to 4 Cl", "eV": {"r²SCAN": -3.77, "RPBE": -3.73, "PBEsol": -3.47}, "initial-state_part_in_r²SCAN_eV": -0.9, "final-state_part_in_r²SCAN_eV": -2.87}], "in_r²SCAN": {"bader_charge_without_and_with_the_hole_e": [1.94, 1.17], "species'_gain_of_bader_electrons_with_the_hole": 1.11, "correction_for_the_hole's_images_already_included_eV": -0.01}}, {"line": "Cl 2p3/2", "atom": "Cl2", "which_is": "Cl, bonded to 3 Ru of the surface", "atoms_like_it_with_itself": 1, "bond_lengths_ang": {"surface Ru": [2.45, 2.49, 2.5]}, "height_over_the_clean_face's_outermost_heavy_atom_ang": 1.9, "binding_energy_eV": {"r²SCAN": 198.8, "RPBE": 198.87, "PBEsol": 198.93}, "shifts": [{"from": "free SiCl4's Cl bonded to Si", "eV": {"r²SCAN": -2.87, "RPBE": -2.87, "PBEsol": -2.59}, "initial-state_part_in_r²SCAN_eV": 0.55, "final-state_part_in_r²SCAN_eV": -3.42}], "in_r²SCAN": {"bader_charge_without_and_with_the_hole_e": [-0.47, -0.03], "species'_gain_of_bader_electrons_with_the_hole": 0.62, "correction_for_the_hole's_images_already_included_eV": -0.01}}, {"line": "Cl 2p3/2", "atom": "Cl3", "which_is": "Cl in Cl3Si, bonded to Si, and to Ru of the surface", "atoms_like_it_with_itself": 2, "bond_lengths_ang": {"Si": [2.18], "surface Ru": [2.52]}, "height_over_the_clean_face's_outermost_heavy_atom_ang": 2.5, "binding_energy_eV": {"r²SCAN": 199.16, "RPBE": 199.16, "PBEsol": 199.15}, "shifts": [{"from": "free SiCl4's Cl bonded to Si", "eV": {"r²SCAN": -2.51, "RPBE": -2.58, "PBEsol": -2.37}, "initial-state_part_in_r²SCAN_eV": 0.44, "final-state_part_in_r²SCAN_eV": -2.95}], "in_r²SCAN": {"bader_charge_without_and_with_the_hole_e": [-0.67, -0.08], "species'_gain_of_bader_electrons_with_the_hole": 0.65, "range_of_the_like_atoms'_initial-state_shifts_from_this_one_eV": [0.0, 0.05], "correction_for_the_hole's_images_already_included_eV": -0.02}}, {"line": "Cl 2p3/2", "atom": "Cl4", "which_is": "Cl in Cl3Si, bonded to Si", "atoms_like_it_with_itself": 1, "bond_lengths_ang": {"Si": [2.06]}, "height_over_the_clean_face's_outermost_heavy_atom_ang": 3.9, "binding_energy_eV": {"r²SCAN": 199.09, "RPBE": 199.08, "PBEsol": 199.04}, "shifts": [{"from": "free SiCl4's Cl bonded to Si", "eV": {"r²SCAN": -2.58, "RPBE": -2.66, "PBEsol": -2.48}, "initial-state_part_in_r²SCAN_eV": -0.31, "final-state_part_in_r²SCAN_eV": -2.27}], "in_r²SCAN": {"bader_charge_without_and_with_the_hole_e": [-0.73, -0.05], "species'_gain_of_bader_electrons_with_the_hole": 0.73, "correction_for_the_hole's_images_already_included_eV": -0.1}}, {"line": "Ru 3d5/2", "atom": "Ru5", "which_is": "surface Ru bonded to 9 Ru, and to Cl and Si of the species", "atoms_like_it_with_itself": 1, "bond_lengths_ang": {"Ru": "2.59 to 2.77", "species Cl": [2.52], "species Si": [2.94]}, "height_over_the_clean_face's_outermost_heavy_atom_ang": 0.0, "binding_energy_eV": {"r²SCAN": 279.76, "RPBE": 279.77, "PBEsol": 279.8}, "shifts": [{"from": "the substrate's own line", "eV": {"r²SCAN": -0.24, "RPBE": -0.22, "PBEsol": -0.2}, "initial-state_part_in_r²SCAN_eV": -0.2, "final-state_part_in_r²SCAN_eV": -0.04}], "in_r²SCAN": {"bader_charge_without_and_with_the_hole_e": [0.07, -0.21], "correction_for_the_hole's_images_already_included_eV": 0.0}}, {"line": "Ru 3d5/2", "atom": "Ru6", "which_is": "surface Ru bonded to 9 Ru, and to Si of the species", "atoms_like_it_with_itself": 1, "bond_lengths_ang": {"Ru": "2.58 to 2.75", "species Si": [2.29]}, "height_over_the_clean_face's_outermost_heavy_atom_ang": 0.0, "binding_energy_eV": {"r²SCAN": 279.61, "RPBE": 279.62, "PBEsol": 279.61}, "shifts": [{"from": "the substrate's own line", "eV": {"r²SCAN": -0.38, "RPBE": -0.37, "PBEsol": -0.38}, "initial-state_part_in_r²SCAN_eV": -0.44, "final-state_part_in_r²SCAN_eV": 0.06}], "in_r²SCAN": {"bader_charge_without_and_with_the_hole_e": [-0.31, -0.59], "correction_for_the_hole's_images_already_included_eV": 0.0}}, {"line": "Ru 3d5/2", "atom": "Ru7", "which_is": "surface Ru bonded to 9 Ru, and to Cl of the species", "atoms_like_it_with_itself": 4, "bond_lengths_ang": {"Ru": "2.58 to 2.74", "species Cl": [2.45]}, "height_over_the_clean_face's_outermost_heavy_atom_ang": 0.0, "binding_energy_eV": {"r²SCAN": 279.74, "RPBE": 279.76, "PBEsol": 279.78}, "shifts": [{"from": "the substrate's own line", "eV": {"r²SCAN": -0.25, "RPBE": -0.23, "PBEsol": -0.21}, "initial-state_part_in_r²SCAN_eV": -0.2, "final-state_part_in_r²SCAN_eV": -0.05}], "in_r²SCAN": {"bader_charge_without_and_with_the_hole_e": [0.08, -0.2], "correction_for_the_hole's_images_already_included_eV": 0.0}}], "agreement_of_the_functionals": {"shifts_whose_sign_they_agree_on": 7, "shifts_whose_sign_they_disagree_on": 0, "their_mean_span": "0.15 eV, or 8% of the shifts' mean size"}, "clean_face's_top_atoms'_binding_energies_in_r²SCAN_eV": ["Ru bonded to 9 Ru, 0.0 Å deep: 279.65", "Ru bonded to 12 Ru, 2.0 Å deep: 280.16"], "structure": {"about": "In Å, with z along the outward normal. The atoms with lines are numbered, and the rest of the species and the slab's nearest atoms follow.", "cell_ang": [[10.788, 0.0, 0.0], [-5.394, 9.343, 0.0], [0.0, 0.0, 21.0]], "atoms": ["Si1 0.00 0.00 0.00", "Cl2 0.67 -3.64 -0.23", "Cl3 -2.03 -0.70 0.39", "Cl4 0.97 -0.53 1.74", "Ru5 -0.68 1.92 -2.13", "Ru6 0.69 -0.44 -2.14", "Ru7 0.68 -5.14 -2.16", "Cl -0.45 2.10 0.38", "Ru -0.67 -2.83 -2.17", "Ru 2.02 -2.81 -2.15", "Ru -2.06 -0.48 -2.12", "Ru -0.68 0.31 -4.20", "Ru 2.03 -4.36 -4.21", "Ru 0.68 -6.71 -4.21", "Ru -0.68 -4.37 -4.22", "Ru -2.02 2.65 -4.21", "Ru 0.68 2.64 -4.22", "Ru 2.03 0.31 -4.24", "Ru 0.68 -2.02 -4.24", "Ru -2.01 4.22 -2.18", "Ru 1.99 -7.47 -2.17", "Ru 0.69 4.23 -2.18", "Ru 3.38 -0.46 -2.17", "Ru 2.05 1.88 -2.18", "Ru -0.68 -7.49 -2.17", "Ru -2.06 -5.16 -2.17"]}, "run_times": ["the ground state of a slab in VASP, in PBEsol and then RPBE and then r²SCAN (69 atoms): 2,467 s on 16 vCPUs (Intel Xeon).", "a core hole of a slab in VASP, in PBEsol and then RPBE and then r²SCAN, 7 runs (69 atoms): 1,031 to 1,943 s each on 16 vCPUs (AMD EPYC)."]}